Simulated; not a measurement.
{"formula": "NaTeF6", "space_group": "P312", "property": "magnetic ground state among collinear orders", "method": {"name": "r²SCAN", "program": "dft", "known_error": "On insulators without a U in our tests, it told rightly whether a magnet has a net moment or is an antiferromagnet in 124 of 135, missed measured ordered moments by 0.4 μB on average, and gave an order to 9 of 22 that really have none. Its competing phases and elements may have used any of our builds. Put on one zero, their energies agreed within 0.13 meV per atom in nine of ten, but about one magnetic run in fifty ended in another state."}, "notes": ["The moments are spins alone, and a site's is that within a sphere whose radius is about 0.4 of its atom's shortest bond.", "The values leave out spin–orbit coupling."], "caution": "Some of these results are doubtful; see the notes after them.", "values": {"magnetic_order": "antiferromagnetic", "kind_of_order_is_decided_in_this_method": true, "net_moment_μB_per_formula_unit": 0.0, "site_moments_μB": {"Te": [0.15, -0.15], "F": [0.11, -0.11]}, "list_of_orders": [{"order": "the ground state's order (spins opposed in 2/3 of the F–F pairs at 3.08 Å, 2/3 at 3.20 Å and all at 3.23 Å)", "energy_meV_per_magnetic_atom": -1.4}, {"order": "spins opposed in 2/3 of the F–F pairs at 3.08 Å, 2/3 at 3.20 Å and half at 3.23 Å", "energy_meV_per_magnetic_atom": -1.3}, {"order": "spins opposed in 2/3 of the F–F pairs at 3.08 Å, 2/3 at 3.20 Å and none at 3.23 Å", "energy_meV_per_magnetic_atom": -1.1}, {"order": "spins opposed in none of the F–F pairs at 3.08 Å, none at 3.20 Å and all at 3.23 Å", "energy_meV_per_magnetic_atom": -0.8}, {"order": "parallel spins", "energy_meV_per_magnetic_atom": 0}]}, "structure": {"cell": {"a": 5.233, "c": 5.134}, "sites": [["Na", "1a", 0, 0, 0], ["Te", "1d", "1/3", "2/3", 0.5], ["F", "6l", 0.0327, 0.3604, 0.2763]], "relaxed_in": "r²SCAN", "starting_structure": "a calculated one from the Alexandria database"}, "ground_state": {"method": "r²SCAN", "program": "dft", "energy_above_hull_meV_per_atom": 96}, "notes_on_the_results": {"notes": ["By their coarse meshes of k-points, the list's energies can be several meV off.", "Spins are parallel out to 2.82 Å, and opposed in 2/3 of the F–F pairs at 3.08 Å and in 2/3 at 3.13 Å. Each spin is spread over several atoms or lies between them. The spin density's absolute value adds up to 1.07 μB per formula unit, and the moments within atomic spheres, without their signs, to 0.81. The state that counts as parallel spins has a net moment of 1.00 μB per formula unit.", "This is the lowest state found from nine collinear starts. The list's distances and energies, per Te or F atom, are from rougher runs with fewer k-points, on the structure relaxed from parallel spins. With the full k-points, and relaxed only where that promised a gain, this state lies 1.4 meV per Te or F atom below parallel spins. Relaxing this order promised next to no gain, so its structure is the one to which the parallel start relaxed. The list leaves out the starts that lost their opposed spins, or that were compared only on other k-points.", "Where a spin is spread over several atoms, as here, the gap in r²SCAN was typically about half of HSE06's in our tests.", "By the formula's charges, its Te has a partly filled s shell, so in the real crystal those ions may split into two valences, and have no moments. In our tests the lowest forms of BaBiO₃, SrBiO₃ and BiO₂ had two Bi sites and no moments."]}}